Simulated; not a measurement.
{"molecule": "ZnI2", "what": "The cross section and rate for the ionisation of zinc diiodide by electrons, with its polarisability, in the gas", "formula": "I2Zn", "about": "Each species is calculated as one molecule in vacuum, in its lowest form found. Molecules are chosen to fill series, and some have never been made.", "series": ["The ions of MI2, in the gas", "The ions of ZnIX, in the gas", "The ions of ZnX2, in the gas", "The ions of ZnH₂₋ₙIₙ, in the gas", "The ions of ZnMe₂₋ₙIₙ, in the gas", "The ions of ZnEt₂₋ₙIₙ, in the gas", "The ions of ZnF₂₋ₙIₙ, in the gas", "The ions of ZnCl₂₋ₙIₙ, in the gas", "The ions of ZnBr₂₋ₙIₙ, in the gas"], "method": {"structure": "The lowest form found of the neutral, a singlet, from starts that the learned potential OrbMol-v2 proposed. It was relaxed in ωB97X-D3(BJ), in PySCF.", "cross_section": "The binary-encounter-Bethe (BEB) model of Kim and Rudd (Phys. Rev. A 50, 3954), a formula with no fitted constant, on the binding and kinetic energies of Hartree–Fock orbitals from PySCF 2.15.1. Those are in def2-TZVP. The level with the largest share (77%) of the orbital that ωB97X-D3(BJ)'s ion lacks is moved to ωB97M-V's vertical ionisation energy, as is any that lies above that, and the others keep Hartree–Fock's energies, which are often too deep. The rates depend strongly on those levels, so they're rougher than the peak. It's the total over all the ions that a collision gives, but leaves out excitation followed by autoionisation. Orbitals of like energies are listed together. Atoms beyond Ne have that basis uncontracted, and SBKJC core potentials, after Huo and Kim (Chem. Phys. Lett. 319, 576). Ionisation from those cores is left out.", "on_G₀W₀'s_levels": "The same sum, on ωB97X-D3(BJ)'s orbitals in that basis, with their binding energies from PySCF's G₀W₀ (density-fitted, by analytic continuation), and with no level moved. Each estimates a band of the photoelectron spectrum, without spin–orbit coupling, though beyond about 20 eV a real band often breaks up into satellites. Levels that DFT puts deeper than 40 eV only keep DFT's energies, and are marked so. A level's make-up is Löwdin's, in the free atoms' orbitals.", "dipole_and_polarisability": "ωB97M-V without its VV10 term, in PySCF, with all electrons in x2c-TZVPPall and diffuse functions. The polarisability is the electronic part alone, from the dipole in small static fields."}, "checks_against_measurements": ["On 13 measured peak cross sections of main-group molecules (etchants, CO2 and halides of Si, Ga, Ge and Sn), BEB on Hartree–Fock's levels is off by a mean of 1.54 Å² (20.6%), and it misses the limits that were set beforehand (20% in values, 50% in their differences, and 85% of those with the right sign). Its mean signed error is -9.8%, and its largest is 3.71 Å². Its differences between related molecules are 38% off, and 10 of the 11 that are clearly not zero have the right sign. On those 13, BEB on G₀W₀'s levels is off by 22.7%, and misses the limits too. On 7 more (alcohols, oxides of nitrogen and C2H2), which are too few to judge, the two are off by 12.5% and 20.6%, or 16.1% and 19.5% with a rough value for SiMe4.", "The rates, and the cross sections away from the peak, aren't checked.", "On 240 measured photoelectron bands up to 20 eV, of 50 small closed-shell molecules with no metal (matched in order), G₀W₀ is off by a mean of 0.24 eV (1.6%) and at most 1.0 eV, which passes the limit of 3% that was set beforehand. On 58 measured first bands of closed shells, many with heavy atoms, G₀W₀ is off by a mean of 0.15 eV (1.3%) and at most 0.5 eV, which passes the limit of 3% that was set beforehand. Radicals' aren't checked.", "On 16 measured polarisabilities (of hydrides, halides, three metallocenes and OsO4), ωB97M-V is off by a mean of 0.31 Å³ (3.6%), which passes the limit of 6% that was set beforehand, as do its trends. It had no case like this one, so this counts as unchecked."], "vertical_ionisation_energy_eV": {"ωB97M-V": 9.75, "PBE0-D3(BJ)": 9.37, "r²SCAN-D4": 9.22, "B2GP-PLYP-D3(BJ)": 9.67, "CCSD(T)": 9.68}, "Hartree–Fock_orbitals_[binding_eV,kinetic_eV,electrons]": [[10.3, 16.0, 4, "moved to the ionisation energy"], [10.7, 12.4, 4], [11.4, 15.6, 2], [13.0, 18.8, 2], [22.8, 200.3, 2], [23.7, 301.6, 8], [24.2, 10.7, 2], [25.2, 103.8, 2], [108.3, 151.1, 6], [160.5, 79.1, 2]], "BEB_cross_section_Å²": {"10 eV": 0.0989, "12 eV": 1.47, "15 eV": 4.15, "20 eV": 7.5, "30 eV": 11.0, "50 eV": 12.9, "70 eV": 12.8, "100 eV": 11.8, "200 eV": 8.89, "500 eV": 5.19, "1000 eV": 3.19}, "its_peak": {"eV": 56, "Å²": 13.0}, "BEB_rate_coefficient_for_Maxwellian_electrons_m³_per_s": {"kT = 2 eV": {"value": 6.9e-16, "with_the_methods'_highest_and_lowest_ionisation_energies": [6.9e-16, 8.5e-16]}, "kT = 3 eV": {"value": 5e-15, "with_the_methods'_highest_and_lowest_ionisation_energies": [5e-15, 5.8e-15]}, "kT = 5 eV": {"value": 2.8e-14, "with_the_methods'_highest_and_lowest_ionisation_energies": [2.8e-14, 3.1e-14]}, "kT = 10 eV": {"value": 1.2e-13, "with_the_methods'_highest_and_lowest_ionisation_energies": [1.2e-13, 1.3e-13]}}, "on_G₀W₀'s_levels": {"G₀W₀_levels_[binding_eV,kinetic_eV,electrons,make-up]": [[10.0, 19.1, 4, "99% I 5p"], [10.4, 12.6, 4, "98% I 5p"], [11.1, 16.1, 2, "95% I 5p"], [12.6, 25.7, 2, "61% I 5p, 29% Zn 4s"], [18.4, 290.3, 6, "96% Zn 3d"], [18.5, 305.7, 4, "100% Zn 3d"], [21.0, 10.9, 2, "99% I 5s"], [21.6, 24.1, 2, "82% I 5s"], [92.3, 150.5, 6, "100% Zn 3p", "DFT's"], [139.5, 78.7, 2, "100% Zn 3s", "DFT's"]], "BEB_cross_section_Å²": {"10 eV": 0.001, "12 eV": 1.44, "15 eV": 4.09, "20 eV": 7.41, "30 eV": 11.3, "50 eV": 13.5, "70 eV": 13.5, "100 eV": 12.5, "200 eV": 9.53, "500 eV": 5.63, "1000 eV": 3.48}, "its_peak": {"eV": 58, "Å²": 13.6}, "BEB_rate_coefficient_for_Maxwellian_electrons_m³_per_s": {"kT = 2 eV": 6.6e-16, "kT = 3 eV": 4.9e-15, "kT = 5 eV": 2.8e-14, "kT = 10 eV": 1.2e-13}, "agreement": "Its first level, at 10.00 eV, is 1% below ωB97M-V's vertical ionisation energy without its spin–orbit shift. Its peak is 5% above that on Hartree–Fock's levels, and its rate at kT = 3 eV is 2% below theirs."}, "in_ωB97M-V": {"dipole_moment_D": 0.0, "mean_polarisability_Å³": 14.5}, "atoms_in_ωB97X-D3(BJ)_Å": "Zn 0.000 0.000 0.000; I 2.243 -0.206 0.825; I -2.243 0.206 -0.825", "run_times": ["ωB97X-D3(BJ) relaxations of a neutral species, with its vibrations, and its single points in four functionals and with spin–orbit coupling, and its ions at that structure, its Hartree–Fock orbitals and its dipole in small fields, in PySCF (3 atoms): 384 s on 4 vCPUs (AMD EPYC).", "ωB97X-D3(BJ) single points of a neutral and its cation, with the neutral's Hartree–Fock orbitals and G0W0 levels, in PySCF (3 atoms): 42 s on 4 vCPUs (AMD EPYC)."]}